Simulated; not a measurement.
{"material": "amorphous Zn₀.₇Zr₀.₃O₁.₃ on Si", "family": "amorphous insulators on silicon, germanium and other cubic channels", "design": {"channel": "Si", "host": "Zn", "guest": "Zr", "share": 0.3, "nitrogen": 0}, "what": "one periodic stack of amorphous Zn₀.₇Zr₀.₃O₁.₃ and Si(001), with two interfaces", "formula": "Zn42Zr18O94Si88", "method": "A stack is periodic, with two abrupt interfaces on Si(001), and has no native oxide, interlayer, hydrogen or fixed charge. The insulator has just enough extra anions to take the electrons of the faces' cut bonds. The insulator was melted and quenched between the faces by the learned potential PET-MAD, with every mass set to 25 u, under restraints that keep the channel whole, its back bonds free of anions, the anions apart and the film unpolarised. Then r²SCAN relaxed it for up to about eight steps at one k-point, with the channel's inner planes held, and lined up the two sides by the potentials at their atoms. The insulator's edges are medians over 6 cells of the glass alone, which PET-MAD quenched and r²SCAN relaxed. They are from PBE0 with 1/ε∞ of exact exchange, in one snapshot of PET-MAD's zero-point and 300 K vibrations. The channel's edges are HSE06's at r²SCAN's lattice, with the valence edge raised as spin–orbit coupling raises r²SCAN's. The code is our DFT code, but for the channel's lattice and spin–orbit shift and the glass's ε∞, which are VASP's.", "check_against_measurements": {"summary": "This method failed its check, against internal photoemission from one group on 12 channels and photoemission from seven groups on silicon. Between channels, a change in the insulator's conduction edge over the channel's valence edge was 0.68 eV off (root mean square), where 0.5 was allowed and predicting no change gives 0.70. A change of insulator was 0.69 eV off for electrons, against 0.64, and 0.87 for holes, against 0.92. Without silica, both were about twice as far off as predicting no change. Against internal photoemission, the conduction edges of insulators other than silica lay 0.5 eV too low on silicon, on average, and 0.5 eV too high on germanium. Barriers for holes were 0.7 eV too high on average, and Al₂O₃'s and HfO₂'s on silicon 0.9 to 2.3 eV too high. Nine of the alloy channels weren't compared, SiGe among them. The channel's gap, which the barrier for electrons subtracts, is unchecked, as are the density, the permittivity and the bonds.", "properties": {}}, "caveats": ["The potential feels no long-range field, and it sets where the ions near the interface end up, and so the interface's dipole. Melting eight pairs again in r²SCAN moved their mean barriers by up to 0.7 eV, and the standard errors leave that out.", "A stack has a gap if r²SCAN gives it over 0.3 eV at its one k-point. The others are averaged in, and the mean is unsound if they are the majority.", "By our own rule, a cell is partly crystallised if its cations' strongest Bragg peak is over half a perfect crystal's. Glassy ones have 0.15 to 0.4 of it, and some lie between.", "The hybrid's gaps of these glasses can miss those of real films by about 2 eV either way. Silica's is 9.9 eV against a measured 8.9 (Afanas'ev and Stesmans, 2000)."], "this_stack": {"electron_barrier_ev": 0.158, "hole_barrier_ev": 2.926, "r2scan_gap_at_one_k_point_ev": 0.836}, "mean_of_all_stacks": {"electron_barrier_ev": 0.128, "hole_barrier_ev": 2.956, "percent_with_a_gap": 80.0}, "partly_crystallised": false, "strongest_bragg_peak_of_the_cations": 0.215, "mean_atom_of_the_channel_faces": {"bonds_to_insulator_anions": 2.0, "bonds_to_insulator_cations": 0.0, "bonds_along_the_face": 0.0, "share_with_under_four_bonds": 0.0}, "largest_force_left_ev_angstrom": 0.069, "quench_ps": 14.7, "structure_from_learned_potential": {"lattice_angstrom": [[10.88, 0.0, 0.0], [0.0, 10.88, 0.0], [0.0, 0.0, 33.427]], "sites_fractional": [["Si", 0.9756, 0.9803, 0.4131], ["Si", 0.2756, 0.2613, 0.3992], ["Si", 0.025, 0.5001, 0.4081], ["Si", 0.2344, 0.7065, 0.4106], ["Si", 0.5059, 0.0168, 0.4066], ["Si", 0.7173, 0.2312, 0.406], ["Si", 0.4724, 0.4752, 0.4023], ["Si", 0.772, 0.7605, 0.4095], ["Si", 0.1255, 0.3693, 0.3636], ["Si", 0.3788, 0.1183, 0.3608], ["Si", 0.126, 0.8704, 0.3735], ["Si", 0.369, 0.6194, 0.3634], ["Si", 0.6234, 0.3751, 0.3645], ["Si", 0.871, 0.1205, 0.3697], ["Si", 0.6245, 0.8692, 0.3697], ["Si", 0.8799, 0.6173, 0.3694], ["Si", 0.9942, 0.2442, 0.3265], ["Si", 0.2434, 0.9916, 0.3267], ["Si", 0.0018, 0.7494, 0.3282], ["Si", 0.2464, 0.4963, 0.3232], ["Si", 0.5018, 0.2501, 0.3233], ["Si", 0.7465, 0.9978, 0.327], ["Si", 0.4993, 0.7499, 0.3266], ["Si", 0.7522, 0.5016, 0.3264], ["Si", 0.125, 0.125, 0.2848], ["Si", 0.375, 0.375, 0.2848], ["Si", 0.125, 0.625, 0.2848], ["Si", 0.375, 0.875, 0.2848], ["Si", 0.625, 0.125, 0.2848], ["Si", 0.875, 0.375, 0.2848], ["Si", 0.625, 0.625, 0.2848], ["Si", 0.875, 0.875, 0.2848], ["Si", 0.0, 0.0, 0.2441], ["Si", 0.25, 0.25, 0.2441], ["Si", 0.0, 0.5, 0.2441], ["Si", 0.25, 0.75, 0.2441], ["Si", 0.5, 0.0, 0.2441], ["Si", 0.75, 0.25, 0.2441], ["Si", 0.5, 0.5, 0.2441], ["Si", 0.75, 0.75, 0.2441], ["Si", 0.125, 0.375, 0.2034], ["Si", 0.375, 0.125, 0.2034], ["Si", 0.125, 0.875, 0.2034], ["Si", 0.375, 0.625, 0.2034], ["Si", 0.625, 0.375, 0.2034], ["Si", 0.875, 0.125, 0.2034], ["Si", 0.625, 0.875, 0.2034], ["Si", 0.875, 0.625, 0.2034], ["Si", 0.0, 0.25, 0.1627], ["Si", 0.25, 0.0, 0.1627], ["Si", 0.0, 0.75, 0.1627], ["Si", 0.25, 0.5, 0.1627], ["Si", 0.5, 0.25, 0.1627], ["Si", 0.75, 0.0, 0.1627], ["Si", 0.5, 0.75, 0.1627], ["Si", 0.75, 0.5, 0.1627], ["Si", 0.125, 0.125, 0.1221], ["Si", 0.375, 0.375, 0.1221], ["Si", 0.125, 0.625, 0.1221], ["Si", 0.375, 0.875, 0.1221], ["Si", 0.625, 0.125, 0.1221], ["Si", 0.875, 0.375, 0.1221], ["Si", 0.625, 0.625, 0.1221], ["Si", 0.875, 0.875, 0.1221], ["Si", 0.0071, 0.996, 0.0817], ["Si", 0.2509, 0.2463, 0.0802], ["Si", 0.9996, 0.5, 0.0792], ["Si", 0.2488, 0.7528, 0.0807], ["Si", 0.4986, 0.0033, 0.0788], ["Si", 0.7512, 0.2506, 0.0801], ["Si", 0.5079, 0.4943, 0.0833], ["Si", 0.7507, 0.7521, 0.0813], ["Si", 0.1178, 0.3624, 0.0392], ["Si", 0.3813, 0.1345, 0.0351], ["Si", 0.1371, 0.8856, 0.0369], ["Si", 0.3792, 0.6185, 0.0467], ["Si", 0.6349, 0.3839, 0.0384], ["Si", 0.8784, 0.1178, 0.0429], ["Si", 0.623, 0.8728, 0.0396], ["Si", 0.8832, 0.639, 0.0389], ["Si", 0.0066, 0.2165, 0.9966], ["Si", 0.2375, 0.0341, 0.9919], ["Si", 0.99, 0.7863, 0.9968], ["Si", 0.2716, 0.4771, 0.0085], ["Si", 0.4879, 0.2904, 0.9959], ["Si", 0.771, 0.9817, 0.0017], ["Si", 0.5059, 0.726, 0.003], ["Si", 0.733, 0.543, 0.9995], ["O", 0.3396, 0.45, 0.525], ["Zn", 0.4202, 0.6774, 0.7739], ["Zr", 0.422, 0.584, 0.4945], ["O", 0.3194, 0.1891, 0.8778], ["Zn", 0.8864, 0.9349, 0.7978], ["O", 0.8378, 0.4782, 0.5248], ["O", 0.4648, 0.5076, 0.7588], ["Zn", 0.9649, 0.3499, 0.9115], ["O", 0.2647, 0.9756, 0.5105], ["Zr", 0.1156, 0.8238, 0.6327], ["O", 0.4264, 0.772, 0.9657], ["Zn", 0.6445, 0.414, 0.8635], ["Zr", 0.7981, 0.8433, 0.5872], ["Zn", 0.4518, 0.9047, 0.9325], ["Zr", 0.1971, 0.8177, 0.8218], ["Zn", 0.3787, 0.7402, 0.5799], ["Zn", 0.3677, 0.8573, 0.4842], ["O", 0.82, 0.9686, 0.6406], ["O", 0.5125, 0.7784, 0.6991], ["Zn", 0.722, 0.607, 0.5223], ["O", 0.7131, 0.0591, 0.9645], ["O", 0.2511, 0.7883, 0.6737], ["Zn", 0.0989, 0.1349, 0.6788], ["O", 0.3224, 0.9495, 0.8406], ["O", 0.6674, 0.7386, 0.6096], ["Zn", 0.3523, 0.5375, 0.8501], ["Zn", 0.462, 0.2686, 0.8975], ["O", 0.1964, 0.5612, 0.9777], ["O", 0.2205, 0.0418, 0.7124], ["Zn", 0.944, 0.6088, 0.6485], ["O", 0.1905, 0.4517, 0.8282], ["Zr", 0.4404, 0.1928, 0.647], ["O", 0.7465, 0.0235, 0.4849], ["O", 0.858, 0.2201, 0.6153], ["O", 0.55, 0.2646, 0.9512], ["O", 0.1264, 0.6058, 0.4213], ["Zn", 0.7449, 0.8555, 0.4857], ["Zn", 0.7092, 0.1004, 0.6169], ["O", 0.291, 0.8065, 0.7527], ["O", 0.6353, 0.4856, 0.6771], ["Zn", 0.0614, 0.5725, 0.8297], ["O", 0.5488, 0.0554, 0.8122], ["Zn", 0.1961, 0.3723, 0.5423], ["O", 0.8384, 0.764, 0.9104], ["O", 0.1899, 0.2144, 0.5176], ["Zr", 0.3718, 0.9115, 0.7012], ["Zn", 0.9594, 0.0758, 0.6106], ["O", 0.6148, 0.631, 0.989], ["Zr", 0.852, 0.9056, 0.6955], ["Zr", 0.1607, 0.6078, 0.9225], ["Zn", 0.6326, 0.1488, 0.4803], ["Zn", 0.8975, 0.192, 0.7494], ["O", 0.0486, 0.281, 0.7552], ["O", 0.9168, 0.2512, 0.9581], ["O", 0.9069, 0.2332, 0.5223], ["O", 0.5683, 0.5203, 0.526], ["O", 0.7974, 0.1025, 0.7889], ["O", 0.3484, 0.6966, 0.8275], ["O", 0.7665, 0.8727, 0.8359], ["Zn", 0.2939, 0.6128, 0.6535], ["O", 0.4601, 0.0419, 0.7353], ["O", 0.7834, 0.764, 0.5331], ["O", 0.9549, 0.0594, 0.7132], ["Zn", 0.0404, 0.1675, 0.4902], ["O", 0.8165, 0.0744, 0.89], ["O", 0.8797, 0.8867, 0.9859], ["O", 0.7335, 0.2814, 0.4519], ["O", 0.4414, 0.9945, 0.4512], ["Zr", 0.3261, 0.1334, 0.4885], ["Zn", 0.4971, 0.8747, 0.8353], ["O", 0.5567, 0.9138, 0.8891], ["Zr", 0.8252, 0.5837, 0.9002], ["Zr", 0.876, 0.3619, 0.5692], ["O", 0.4907, 0.2154, 0.5082], ["O", 0.8969, 0.6143, 0.8405], ["Zn", 0.7027, 0.0846, 0.8426], ["O", 0.0645, 0.9327, 0.7956], ["Zn", 0.6395, 0.8214, 0.7409], ["O", 0.835, 0.3184, 0.7078], ["O", 0.4123, 0.2865, 0.596], ["O", 0.4287, 0.7425, 0.525], ["O", 0.1198, 0.126, 0.9801], ["O", 0.6995, 0.9829, 0.7208], ["O", 0.0547, 0.2568, 0.874], ["Zn", 0.0171, 0.3917, 0.7114], ["O", 0.8757, 0.8678, 0.4213], ["Zr", 0.1473, 0.6921, 0.7266], ["O", 0.6225, 0.2054, 0.6534], ["O", 0.3719, 0.2798, 0.6938], ["O", 0.0195, 0.0396, 0.4544], ["O", 0.8602, 0.4676, 0.6246], ["O", 0.4047, 0.0181, 0.6512], ["Zn", 0.4672, 0.3574, 0.7942], ["O", 0.057, 0.7527, 0.9542], ["O", 0.9845, 0.4169, 0.445], ["O", 0.7356, 0.5652, 0.7686], ["O", 0.8263, 0.8014, 0.7604], ["Zn", 0.2427, 0.0332, 0.8938], ["O", 0.971, 0.975, 0.5601], ["O", 0.672, 0.5965, 0.8631], ["O", 0.3021, 0.9995, 0.9484], ["O", 0.5083, 0.538, 0.4444], ["Zn", 0.8361, 0.0675, 0.5316], ["O", 0.0291, 0.8213, 0.7003], ["Zr", 0.62, 0.1071, 0.7589], ["O", 0.5685, 0.7714, 0.7919], ["O", 0.1286, 0.6018, 0.6323], ["O", 0.2207, 0.8208, 0.5831], ["Zn", 0.2109, 0.3359, 0.8759], ["O", 0.1339, 0.7206, 0.8712], ["O", 0.3735, 0.3666, 0.4149], ["Zn", 0.3686, 0.432, 0.7186], ["Zn", 0.3809, 0.1154, 0.8264], ["Zn", 0.8558, 0.3745, 0.479], ["Zn", 0.1069, 0.4263, 0.6289], ["Zr", 0.7563, 0.3468, 0.6572], ["Zn", 0.1377, 0.9373, 0.5477], ["Zn", 0.8513, 0.6394, 0.7325], ["O", 0.0981, 0.0068, 0.6364], ["Zr", 0.7443, 0.6923, 0.8142], ["Zn", 0.0013, 0.8292, 0.903], ["O", 0.3108, 0.7179, 0.4532], ["O", 0.9911, 0.569, 0.7069], ["Zn", 0.1596, 0.3241, 0.7929], ["Zr", 0.7314, 0.2059, 0.9266], ["O", 0.4375, 0.6439, 0.6239], ["O", 0.2794, 0.4854, 0.9015], ["O", 0.4754, 0.4019, 0.8499], ["O", 0.2405, 0.1843, 0.4392], ["O", 0.1011, 0.306, 0.6682], ["O", 0.7886, 0.3728, 0.8946], ["Zn", 0.7305, 0.8923, 0.894], ["O", 0.5967, 0.2885, 0.7578], ["O", 0.3249, 0.2424, 0.7882], ["O", 0.7632, 0.7283, 0.6866], ["O", 0.6208, 0.2095, 0.8781], ["O", 0.7159, 0.7172, 0.4521], ["Zr", 0.6015, 0.6668, 0.6584], ["O", 0.3732, 0.3853, 0.9867], ["O", 0.943, 0.7636, 0.6188], ["O", 0.0619, 0.3882, 0.5749], ["O", 0.677, 0.3346, 0.5758], ["Zr", 0.5168, 0.352, 0.5512], ["Zn", 0.6374, 0.4546, 0.7384], ["Zn", 0.986, 0.1017, 0.878], ["O", 0.6064, 0.1281, 0.4174], ["Zn", 0.3217, 0.1646, 0.7372], ["O", 0.2549, 0.554, 0.7071], ["O", 0.0082, 0.5207, 0.909], ["O", 0.7926, 0.5171, 0.9566], ["Zn", 0.0889, 0.9676, 0.7414], ["O", 0.7134, 0.0051, 0.5704], ["O", 0.0867, 0.9631, 0.8804], ["O", 0.1088, 0.6779, 0.7843]]}, "structure_after_r2scan": {"lattice_angstrom": [[10.88, 0.0, 0.0], [0.0, 10.88, 0.0], [0.0, 0.0, 33.427]], "sites_fractional": [["Si", 0.9712, 0.9885, 0.4144], ["Si", 0.2756, 0.2635, 0.3981], ["Si", 0.0305, 0.4928, 0.4094], ["Si", 0.2289, 0.708, 0.4111], ["Si", 0.5061, 0.0234, 0.4066], ["Si", 0.7156, 0.2367, 0.4049], ["Si", 0.4689, 0.4774, 0.403], ["Si", 0.7731, 0.7634, 0.4112], ["Si", 0.1269, 0.3701, 0.3625], ["Si", 0.3776, 0.1193, 0.3605], ["Si", 0.122, 0.8731, 0.3753], ["Si", 0.3658, 0.6217, 0.3643], ["Si", 0.6207, 0.38, 0.3644], ["Si", 0.8682, 0.1227, 0.3695], ["Si", 0.624, 0.8704, 0.3712], ["Si", 0.88, 0.615, 0.3723], ["Si", 0.9938, 0.2441, 0.3261], ["Si", 0.2421, 0.9906, 0.3268], ["Si", 0.0013, 0.7483, 0.3293], ["Si", 0.2477, 0.4981, 0.3229], ["Si", 0.502, 0.2509, 0.3232], ["Si", 0.7454, 0.9976, 0.327], ["Si", 0.4991, 0.7501, 0.3271], ["Si", 0.7532, 0.5034, 0.3266], ["Si", 0.125, 0.125, 0.2848], ["Si", 0.375, 0.375, 0.2848], ["Si", 0.125, 0.625, 0.2848], ["Si", 0.375, 0.875, 0.2848], ["Si", 0.625, 0.125, 0.2848], ["Si", 0.875, 0.375, 0.2848], ["Si", 0.625, 0.625, 0.2848], ["Si", 0.875, 0.875, 0.2848], ["Si", 0.0, 0.0, 0.2441], ["Si", 0.25, 0.25, 0.2441], ["Si", 0.0, 0.5, 0.2441], ["Si", 0.25, 0.75, 0.2441], ["Si", 0.5, 0.0, 0.2441], ["Si", 0.75, 0.25, 0.2441], ["Si", 0.5, 0.5, 0.2441], ["Si", 0.75, 0.75, 0.2441], ["Si", 0.125, 0.375, 0.2034], ["Si", 0.375, 0.125, 0.2034], ["Si", 0.125, 0.875, 0.2034], ["Si", 0.375, 0.625, 0.2034], ["Si", 0.625, 0.375, 0.2034], ["Si", 0.875, 0.125, 0.2034], ["Si", 0.625, 0.875, 0.2034], ["Si", 0.875, 0.625, 0.2034], ["Si", 0.0, 0.25, 0.1627], ["Si", 0.25, 0.0, 0.1627], ["Si", 0.0, 0.75, 0.1627], ["Si", 0.25, 0.5, 0.1627], ["Si", 0.5, 0.25, 0.1627], ["Si", 0.75, 0.0, 0.1627], ["Si", 0.5, 0.75, 0.1627], ["Si", 0.75, 0.5, 0.1627], ["Si", 0.125, 0.125, 0.1221], ["Si", 0.375, 0.375, 0.1221], ["Si", 0.125, 0.625, 0.1221], ["Si", 0.375, 0.875, 0.1221], ["Si", 0.625, 0.125, 0.1221], ["Si", 0.875, 0.375, 0.1221], ["Si", 0.625, 0.625, 0.1221], ["Si", 0.875, 0.875, 0.1221], ["Si", 0.0054, 0.9985, 0.0813], ["Si", 0.2488, 0.247, 0.0801], ["Si", 0.9989, 0.4999, 0.0792], ["Si", 0.2482, 0.7531, 0.081], ["Si", 0.4981, 0.0036, 0.0792], ["Si", 0.7504, 0.2516, 0.0803], ["Si", 0.5057, 0.4962, 0.0836], ["Si", 0.7504, 0.7521, 0.081], ["Si", 0.1158, 0.3629, 0.0386], ["Si", 0.3797, 0.134, 0.0355], ["Si", 0.1347, 0.8848, 0.037], ["Si", 0.3772, 0.6197, 0.0466], ["Si", 0.6326, 0.3844, 0.039], ["Si", 0.8769, 0.1218, 0.0419], ["Si", 0.6219, 0.8744, 0.0397], ["Si", 0.8807, 0.6361, 0.0382], ["Si", 0.0062, 0.2179, 0.9949], ["Si", 0.2349, 0.0335, 0.9932], ["Si", 0.9855, 0.7869, 0.9979], ["Si", 0.2705, 0.4774, 0.0086], ["Si", 0.4855, 0.2907, 0.9975], ["Si", 0.7698, 0.9834, 0.002], ["Si", 0.5057, 0.7272, 0.0037], ["Si", 0.7284, 0.5406, 0.9994], ["O", 0.3403, 0.4701, 0.5284], ["Zn", 0.4062, 0.6884, 0.7749], ["Zr", 0.4196, 0.5996, 0.4947], ["O", 0.3132, 0.194, 0.8811], ["Zn", 0.8715, 0.9407, 0.796], ["O", 0.8368, 0.4975, 0.5219], ["O", 0.4501, 0.5168, 0.7602], ["Zn", 0.9666, 0.3408, 0.9033], ["O", 0.2652, 0.9954, 0.5116], ["Zr", 0.1083, 0.8414, 0.6316], ["O", 0.4261, 0.7739, 0.9664], ["Zn", 0.6373, 0.4079, 0.8623], ["Zr", 0.7908, 0.8645, 0.5845], ["Zn", 0.4499, 0.9062, 0.9332], ["Zr", 0.1787, 0.8303, 0.8258], ["Zn", 0.3767, 0.7608, 0.579], ["Zn", 0.3607, 0.8726, 0.483], ["O", 0.8105, 0.9885, 0.6405], ["O", 0.5149, 0.7945, 0.699], ["Zn", 0.7226, 0.6261, 0.5113], ["O", 0.715, 0.059, 0.9634], ["O", 0.2445, 0.8055, 0.6727], ["Zn", 0.0893, 0.1512, 0.6792], ["O", 0.311, 0.9573, 0.8429], ["O", 0.6554, 0.7685, 0.6096], ["Zn", 0.3469, 0.5493, 0.8506], ["Zn", 0.4572, 0.27, 0.9012], ["O", 0.1933, 0.5604, 0.9777], ["O", 0.2111, 0.0541, 0.713], ["Zn", 0.919, 0.64, 0.6501], ["O", 0.1865, 0.4605, 0.8277], ["Zr", 0.4344, 0.2083, 0.6469], ["O", 0.7447, 0.0409, 0.4832], ["O", 0.855, 0.2394, 0.614], ["O", 0.5499, 0.2629, 0.9529], ["O", 0.1267, 0.6019, 0.424], ["Zn", 0.7491, 0.8739, 0.4844], ["Zn", 0.7046, 0.122, 0.6138], ["O", 0.2895, 0.8163, 0.7507], ["O", 0.6274, 0.5008, 0.6763], ["Zn", 0.0564, 0.5787, 0.8275], ["O", 0.5392, 0.0606, 0.8129], ["Zn", 0.195, 0.3887, 0.5447], ["O", 0.8299, 0.7584, 0.9103], ["O", 0.1904, 0.2426, 0.5137], ["Zr", 0.3656, 0.9234, 0.701], ["Zn", 0.9513, 0.0918, 0.6092], ["O", 0.6143, 0.6332, 0.989], ["Zr", 0.8421, 0.9206, 0.6947], ["Zr", 0.1518, 0.6082, 0.9234], ["Zn", 0.628, 0.1635, 0.4804], ["Zn", 0.8826, 0.2033, 0.7498], ["O", 0.0273, 0.2961, 0.7597], ["O", 0.9228, 0.2502, 0.9539], ["O", 0.9117, 0.2554, 0.5205], ["O", 0.569, 0.5383, 0.5246], ["O", 0.7851, 0.1092, 0.7896], ["O", 0.3401, 0.7125, 0.83], ["O", 0.767, 0.8646, 0.8358], ["Zn", 0.2829, 0.6295, 0.6511], ["O", 0.4498, 0.0534, 0.7365], ["O", 0.7802, 0.7806, 0.532], ["O", 0.9444, 0.0711, 0.7141], ["Zn", 0.0503, 0.2232, 0.4739], ["O", 0.8126, 0.0786, 0.8874], ["O", 0.8775, 0.888, 0.9857], ["O", 0.7321, 0.293, 0.4503], ["O", 0.4388, 0.0073, 0.4512], ["Zr", 0.3237, 0.1514, 0.4881], ["Zn", 0.4791, 0.8714, 0.8371], ["O", 0.5518, 0.9172, 0.889], ["Zr", 0.821, 0.5762, 0.9004], ["Zr", 0.8744, 0.379, 0.5664], ["O", 0.4892, 0.2341, 0.5083], ["O", 0.89, 0.6091, 0.8396], ["Zn", 0.6893, 0.0921, 0.8436], ["O", 0.0516, 0.9471, 0.7967], ["Zn", 0.6294, 0.8356, 0.7444], ["O", 0.8209, 0.3304, 0.7078], ["O", 0.4106, 0.302, 0.5958], ["O", 0.4256, 0.7607, 0.5244], ["O", 0.1194, 0.126, 0.9796], ["O", 0.6888, 0.9935, 0.7212], ["O", 0.0579, 0.2549, 0.8623], ["Zn", 0.0044, 0.4047, 0.7152], ["O", 0.8745, 0.8723, 0.4254], ["Zr", 0.1395, 0.705, 0.7256], ["O", 0.6166, 0.2218, 0.6516], ["O", 0.3674, 0.2903, 0.6952], ["O", 0.0083, 0.0609, 0.4546], ["O", 0.8623, 0.4844, 0.6259], ["O", 0.3992, 0.0336, 0.6516], ["Zn", 0.4458, 0.3664, 0.7948], ["O", 0.0498, 0.7522, 0.9546], ["O", 0.9993, 0.398, 0.4466], ["O", 0.7246, 0.5742, 0.7671], ["O", 0.8129, 0.8132, 0.7573], ["Zn", 0.234, 0.0378, 0.8963], ["O", 0.97, 0.9923, 0.5593], ["O", 0.6657, 0.5911, 0.8633], ["O", 0.2979, 0.9971, 0.9494], ["O", 0.5033, 0.5428, 0.445], ["Zn", 0.8529, 0.086, 0.5254], ["O", 0.0216, 0.837, 0.7007], ["Zr", 0.6083, 0.118, 0.7597], ["O", 0.5596, 0.7745, 0.7937], ["O", 0.1109, 0.6259, 0.6359], ["O", 0.2164, 0.8395, 0.5831], ["Zn", 0.2161, 0.3449, 0.8752], ["O", 0.1198, 0.7225, 0.872], ["O", 0.3744, 0.3647, 0.4163], ["Zn", 0.3564, 0.4451, 0.7179], ["Zn", 0.3722, 0.1206, 0.8281], ["Zn", 0.8503, 0.3863, 0.4781], ["Zn", 0.0776, 0.449, 0.6321], ["Zr", 0.7512, 0.3635, 0.6557], ["Zn", 0.1351, 0.9572, 0.5467], ["Zn", 0.8411, 0.6504, 0.732], ["O", 0.0888, 0.0254, 0.6367], ["Zr", 0.7339, 0.6881, 0.8155], ["Zn", 0.9903, 0.8318, 0.9048], ["O", 0.3049, 0.7286, 0.4536], ["O", 0.9875, 0.5818, 0.7109], ["Zn", 0.1321, 0.3121, 0.8023], ["Zr", 0.7325, 0.2076, 0.9272], ["O", 0.4302, 0.6616, 0.6236], ["O", 0.2762, 0.4931, 0.9018], ["O", 0.4647, 0.4074, 0.8507], ["O", 0.2277, 0.1918, 0.4383], ["O", 0.0887, 0.3241, 0.6711], ["O", 0.7908, 0.3702, 0.8911], ["Zn", 0.7246, 0.8888, 0.893], ["O", 0.5831, 0.2993, 0.7603], ["O", 0.3069, 0.2444, 0.7911], ["O", 0.7736, 0.7299, 0.6813], ["O", 0.6149, 0.2181, 0.8794], ["O", 0.7165, 0.7218, 0.4548], ["Zr", 0.5956, 0.6841, 0.657], ["O", 0.3723, 0.3861, 0.9862], ["O", 0.9364, 0.7875, 0.616], ["O", 0.0583, 0.4072, 0.5765], ["O", 0.6753, 0.3587, 0.5767], ["Zr", 0.5143, 0.3721, 0.5509], ["Zn", 0.6233, 0.4625, 0.738], ["Zn", 0.9796, 0.0994, 0.8689], ["O", 0.6044, 0.1361, 0.4175], ["Zn", 0.3114, 0.1762, 0.7385], ["O", 0.2515, 0.5719, 0.7055], ["O", 0.0037, 0.5132, 0.9093], ["O", 0.7803, 0.5065, 0.9556], ["Zn", 0.0794, 0.9806, 0.7421], ["O", 0.72, 0.0296, 0.5672], ["O", 0.0804, 0.962, 0.88], ["O", 0.1058, 0.6955, 0.7848]]}, "definitions": "The barrier for holes is the channel's valence edge less the insulator's, and that for electrons is the insulator's conduction edge less the channel's. By our own rule, the glass's valence edge passes over one filled level for every 20 anions, which in oxides usually puts it 0.2 to 0.7 eV under the highest, and with nitrogen can put it further. Its conduction edge passes over up to as many empty levels that are spread over fewer than ten atoms.", "run_times": ["r²SCAN and HSE06 on the channel's crystal in our DFT code (8 atoms): 26 s on 16 vCPUs (Intel Xeon).", "melt, quench and vibrations of the glass with PET-MAD, 6 runs (122 atoms): 2,888 to 3,012 s each on 4 vCPUs (AMD EPYC).", "r²SCAN relaxation of the glass in our DFT code, 6 runs (122 atoms): 126 to 508 s each on 16 vCPUs (AMD EPYC).", "levels of the glass in our DFT code, once with HSE06 and twice with dielectric-dependent PBE0, 6 runs (122 atoms): 383 to 909 s each on 16 vCPUs (AMD EPYC, Intel Xeon).", "melt and quench of the insulator on the channel with PET-MAD, 10 runs (242 atoms): 646 to 1,428 s each on 16 vCPUs (AMD EPYC, Intel Xeon).", "r²SCAN relaxation of the stack in our DFT code, 10 runs (242 atoms): 159 to 606 s each on 16 vCPUs (AMD EPYC, Intel Xeon)."]}